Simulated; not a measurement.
{"formula": "LaMgPdCu", "space_group": "R3m", "property": "orbital make-up of the electronic states", "method": {"name": "r²SCAN, with Löwdin's projections of the states", "program": "our DFT code", "known_error": "In our tests on 61 crystals, our DFT code and VASP agreed within 0.05 eV on a centre and 1 point on a share nine times in ten, but another choice of orbitals often changes a share by 10 to 60% of itself, and typically moves a centre by 0.1 eV, or by 0.3 for an early metal's d and 0.7 for a metal's p."}, "notes": ["Our DFT code projects the states on free atoms' orbitals, made orthogonal by Löwdin's method, and our own script averages over energy, so counts and shares are approximate.", "A shell's centre is the mean energy of the middle 80% of its filled states, over all its element's atoms, and its marks are the means around their 10% and 90% points. Its count includes its share of the bonds, so a formally empty shell has one too.", "Energies are from the Fermi level, and states are counted down to −12 eV, or −17 for La 5d. A shell may have gaps between its marks, so its centre is a mean and needn't be a level. Weight in a distant band can pull a mark far out, and the centre too.", "Densities of states are of both spins, and are converged to about 5%, except beside narrow peaks and in dips. Those at the Fermi level are averaged over about 0.1 eV, so beside a steep edge they take in its tail.", "The d shell of La is wide enough to take in part of the neighbours' states, so its weight in the filled states and at the Fermi level can be too high.", "The f shell of La is empty in the free atom, so its count is mixed in from other states, and its weight in the filled states and at the Fermi level depends much on the projection."], "caution": "Some of these results are doubtful; see the notes after them.", "structure": {"cell": {"a": 4.551, "c": 14.389}, "sites": [["La", "3a", 0, 0, 0], ["Mg", "3a", 0, 0, 0.4978], ["Pd", "3a", 0, 0, 0.7933], ["Cu", "3a", 0, 0, 0.2054]], "relaxed_in": "r²SCAN", "starting_structure": "a calculated one from the Alexandria database"}, "values": {"filled_shells": {"La 5d": {"electrons_per_atom": 2.4, "centre_eV": -2.14, "lower_mark_eV": -4.6, "upper_mark_eV": -0.3}, "La 4f": {"electrons_per_atom": 0.2, "centre_eV": -2.15, "lower_mark_eV": -3.9, "upper_mark_eV": -0.2}, "Pd 4d": {"electrons_per_atom": 9.4, "centre_eV": -3.32, "lower_mark_eV": -4.2, "upper_mark_eV": -2.3}, "Cu 3d": {"electrons_per_atom": 9.8, "centre_eV": -3.11, "lower_mark_eV": -3.8, "upper_mark_eV": -2.5}}, "states_at_the_fermi_level_per_eV_per_atom": 0.53, "mean_states_per_eV_per_atom_in_ranges_from_the_fermi_level": {"−1.5 to 0 eV": 0.43, "−0.3 to 0 eV": 0.44, "0 to 0.3 eV": 0.72, "0 to 1.5 eV": 0.67}, "shares_at_the_fermi_level_percent": {"La 5d": 47, "Pd 4d": 6, "La 4f": 5, "Cu 3d": 3, "the rest": 40}, "states_at_the_fermi_level_per_eV_per_atom_of_its_element": {"La 5d": 1.01, "La 4f": 0.098, "Pd 4d": 0.12, "Cu 3d": 0.059}}, "ground_state": {"method": "r²SCAN", "program": "our DFT code", "energy_above_hull_meV_per_atom": 51, "magnetic_order": "none"}, "notes_on_the_results": {"notes": ["Within 1.5 eV of the Fermi level the density of states, per eV and atom and averaged over about 0.1 eV, is highest (0.93) at +0.85 eV. It stays above half of that from −0.08 to +1.23 eV. Within 1.5 eV of the Fermi level it is lowest (0.36) at −0.60 eV.", "The rest of the states lies in shells that aren't named, such as most elements' outer s, or in no orbital, as between the atoms. At the Fermi level it is so large that the named shells are a poor description. Most metals' empty p shells aren't projected on, so their neighbours' counts and shares take in part of that weight."]}, "run_times": {"this_property": ["Our DFT code, r²SCAN single point with density of states (4 atoms, 9×9×9 k-mesh, 17×17×17 k-mesh for the density of states): 51 s on 4 vCPUs (AMD EPYC)."]}}